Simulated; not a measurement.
{"formula": "(NH4)2NaCrF6", "space_group": "Fm-3m", "property": "refractive index and optical absorption", "method": {"name": "r²SCAN+U by independent particles, moved to HSE06's gap, without excitons, local fields, phonons or spin–orbit coupling", "program": "dft", "known_error": "We have no test on magnets, and in our tests on 54 other crystals with direct gaps over 1.2 eV, it missed the refractive index measured below the gap by 3% on average."}, "notes": ["In a magnet one shift for all transitions is crude, and those within an ion's own shell, which colour many such crystals, are missing.", "The onsets share the error of HSE06's gap. In our tests on 44 magnetic insulators of 3d metals, HSE06 missed the measured gap, mostly an edge of absorption, by 0.7 eV on average, and was usually too wide.", "The remaining notes are on the crystal's structure and ground state.", "In our tests on five chlorides and bromides, the gap in r²SCAN with a U was up to 1.5 eV too narrow. We have tested no fluoride, whose gap may be several eV too narrow.", "r²SCAN+U can choose the wrong magnetic order, or give one to a crystal that really has none."], "caution": "The crystal's structure or ground state is in some doubt; see the notes after the results.", "values": {"refractive_index_at_long_wavelengths": 1.46, "electronic_permittivity": 2.13, "refractive_index_at_589_nm": 1.47, "abbe_number": 83, "onset_of_direct_absorption_at_1_per_μm_eV": 8.51, "onset_above_band_gap_eV": 2.62, "onset_of_direct_absorption_at_10_per_μm_eV": 8.67, "direct_absorption_at_589_nm_per_μm": 0, "efficiency_of_an_ideal_solar_cell_0.5_μm_thick_by_direct_absorption_percent": 0.0}, "structure": {"cell": {"a": 8.476}, "sites": [["Na", "4a", 0, 0, 0], ["Cr", "4b", 0.5, 0.5, 0.5], ["N", "8c", 0.25, 0.25, 0.25], ["H", "32f", 0.3195, 0.3195, 0.3195], ["F", "24e", 0.2744, 0, 0]], "relaxed_in": "r²SCAN+U (U = 1 eV on Cr)", "starting_structure": "a calculated one from the Materials Project"}, "ground_state": {"method": "r²SCAN+U", "program": "dft", "energy_above_hull_meV_per_atom": 0, "magnetic_order": "ferromagnetic", "kind_of_order_is_decided_in_this_method": false}, "notes_on_the_results": {"notes": ["Every transition is moved up by 1.73 eV, which makes the least direct gap 5.89 eV, as in HSE06. That is also its band gap.", "The transition across r²SCAN+U's least direct gap, at X, is forbidden or nearly so: its Kane energy 2|p|²/m is under 0.01 eV. The first transition at that point whose mean Kane energy is 1 eV or more lies 3.03 eV higher.", "Direct absorption that is under 1 per μm, but can still matter in a thick piece, begins at the least direct gap of 5.89 eV.", "Up to 13 eV, the mean ε₂, smoothed, has peaks of 1.5 at 8.8 eV, 3.2 at 10.0 eV and 2.3 at 11.3 eV.", "The remaining notes are on the crystal's structure and ground state.", "The magnetic order is undecided, since the lowest states are too close to rank with confidence.", "The gap depends on the order: in r²SCAN+U and on the same k-points, another state, with opposed spins and no net moment, has a gap that is 0.07 eV wider."]}, "run_times": {"this_property": ["HSE06 single point (18 atoms, 4×4×4 k-mesh, spin-polarised): 17 s on 16 vCPUs (AMD EPYC).", "r²SCAN+U single point with independent-particle optics, 2 runs (18 atoms, 432 k-points, spin-polarised): 28 s (1 k-point for the optics, 32 empty bands) and 3.5 min (46 empty bands) on 4 vCPUs (AMD EPYC).", "Together these used 20 vCPU-minutes."]}}